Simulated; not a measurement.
{"material": "amorphous SiO₂/largely crystalline HfO₂ with an oxide layer of 50% Pr and 50% Zr", "family": "dipole layers between amorphous silica and largely crystalline hafnia", "design": {"dopant": "Zr", "codopant": "Pr", "share": 50}, "added_cations_1e14_per_cm2": {"Pr": 3.63, "Zr": 3.63}, "method": "Learned potentials made this structure. NEP89 quenched the two films, and PET-MAD relaxed them, and then, with every mass set to 25 u, melted the middle of the stack at 5000 K, held it at 3200 K for 4.5 ps, cooled it to 1400 K in 9 ps and then to 100 K, and relaxed it. r²SCAN in our DFT code at 500 eV (PAW, Γ point, dipole correction) then relaxed it for up to 12 steps, towards 0.12 eV/Å. Atoms tagged 0 stayed where the potentials put them, and those tagged 2 moved as one body. The undoped stacks' and crystalline oxides' values were calculated beforehand in our DFT code, with the same PAW files. A threshold shift is the vacuum step of a blank, which is the same stack with a layer of HfO₂, less this stack's. The learned potential is poor for open 4f shells, so it melted La in place of Pr, and only the DFT relaxation tells the two apart. There Pr is trivalent, with its 4f electrons held in the core, so their levels are left out of the gap.", "check_against_measurements": "This method missed its check: for six elements, differences between mean shifts were 0.32 V off, where 0.25 was allowed and predicting no change gives 0.44. That supports a large change's direction, and not its size. The other quantities are unchecked. No measured shift was compared for Pr. No measured shift was compared for Zr.", "limits": "There is no silicon channel, gate metal or fixed charge, and the layer was put at the interface by hand. The potentials have no explicit long-range electrostatics. PET-MAD's energies favour large dipoles more than r²SCAN's do, so it probably exaggerates differences between layers. The slab's free faces can set its gap. The melt's height is fixed by an assumed volume for each oxide, which the added thickness mostly repeats.", "note": "This is one small glass. Its step scatters from glass to glass by 0.6 to 1.2 V, depending on the layer, so only the mean of many is a prediction. A state's shares are as our DFT code divides it among the atoms, and another division would give other shares.", "caution": "Some of these results are doubtful; see the notes after them.", "zero_of_the_shifts": "The blank only adds HfO₂ to HfO₂, which should shift nothing, yet its vacuum step lies 0.26 ± 0.05 V from that of the stack with no layer, for an unknown cause. So the zero of these shifts is unsure by about that much, and those from the blank were mostly more negative than the measured ones.", "threshold_shift_of_all_cells_V": {"mean": -0.477, "standard_error": 0.066, "cells": 127, "mean_from_the_stack_with_no_layer": -0.214}, "r2SCAN": {"vacuum_step_hafnia_less_silica_eV": -0.686, "slab_gap_eV": 4.057, "highest_filled_state_shares": {"O": 0.95, "Si": 0.0, "Hf": 0.04, "Zr": 0.0, "Pr": 0.0}, "lowest_empty_state_shares": {"O": 0.52, "Si": 0.06, "Hf": 0.06, "Zr": 0.1, "Pr": 0.26}, "threshold_shift_V": -1.237, "largest_force_left_eV_per_angstrom": 0.059, "dopants": {"Pr": {"effective_coordination_number": 5.08, "oxygen_bond_angstrom": 2.385, "share_of_its_oxygens_on_Si": 0.42, "share_of_its_oxygens_on_Hf": 0.42}, "Zr": {"effective_coordination_number": 4.22, "oxygen_bond_angstrom": 2.013, "share_of_its_oxygens_on_Si": 0.39, "share_of_its_oxygens_on_Hf": 0.5}}, "Si_O_Si_bridges": 42, "oxygens_on_one_Si": 12, "O_O_bonds": 0}, "structure_from_the_learned_potentials": {"cell_angstrom": [10.5, 10.5, 29.0], "elements": "O O O O O Si O Si O O O O Si O Si O Si O Si O O O O Si O Si Si Si O Si O O O Si O Si Si O Si Si O O Si O O Si O Si O O O O O O O Si Si O O O O Si O O O O O O Si O O Si O O O O Hf O Hf Hf Hf Hf O O O O O O O Hf O O O O O O Hf O Hf Hf O O O O O O Hf O O O O Hf O Hf O O O Hf O Hf O O O O Hf O O O O O Hf Hf Hf O O Hf Hf O O Hf O Hf Hf Hf Zr O O Pr O O O Zr Pr Pr O Pr O Zr O O O O O Zr O O", "tags": "1110100010101001100111111110100100011111110100100011001110100000010000101121112222212122212111212212111121221121212122222211221222121111121121121111111111111111111111", "positions_angstrom": [[3.576, 2.102, 9.709], [2.6, 7.501, 9.581], [6.953, 4.02, 13.048], [7.817, 4.798, 7.838], [9.287, 5.301, 12.953], [1.522, 1.25, 6.087], [5.402, 3.393, 7.581], [4.64, 0.647, 6.218], [7.284, 0.922, 10.872], [2.52, 8.545, 5.267], [3.946, 4.968, 9.548], [1.077, 5.396, 6.568], [4.205, 0.667, 9.238], [9.558, 6.74, 7.799], [8.636, 4.002, 6.681], [9.312, 1.382, 9.377], [3.73, 6.449, 10.191], [3.071, 0.876, 5.973], [10.462, 2.067, 8.44], [5.125, 7.196, 10.396], [6.055, 10.059, 12.816], [7.409, 6.878, 9.102], [6.584, 9.492, 15.49], [8.064, 4.621, 12.04], [1.972, 0.918, 11.406], [3.12, 6.331, 13.279], [6.406, 10.127, 11.231], [1.106, 8.886, 5.984], [4.54, 5.905, 13.907], [4.436, 5.568, 5.586], [0.708, 10.421, 5.524], [0.909, 2.75, 9.604], [4.964, 9.688, 5.584], [10.241, 6.297, 6.379], [1.336, 2.779, 5.481], [9.83, 10.142, 13.08], [2.204, 3.548, 13.289], [9.535, 0.888, 12.055], [6.972, 10.347, 14.132], [8.718, 1.668, 10.887], [2.008, 5.162, 13.56], [9.524, 5.582, 10.1], [2.011, 4.146, 6.114], [0.362, 2.628, 17.864], [1.316, 8.785, 7.611], [4.153, 4.334, 8.065], [2.145, 3.493, 11.659], [5.995, 3.208, 6.056], [0.04, 7.7, 5.601], [4.352, 5.691, 7.206], [3.039, 6.213, 11.625], [2.488, 7.739, 13.603], [7.597, 3.036, 5.951], [9.241, 5.176, 5.712], [2.904, 10.195, 9.154], [2.126, 2.268, 10.575], [6.739, 7.163, 10.51], [9.753, 3.099, 7.422], [7.124, 8.688, 10.948], [5.626, 4.54, 5.192], [3.855, 8.33, 7.506], [4.02, 8.399, 5.876], [4.667, 7.1, 5.14], [5.421, 1.825, 5.452], [1.115, 1.322, 7.632], [5.054, 10.389, 10.389], [2.792, 3.655, 7.467], [5.012, 0.698, 7.802], [2.661, 8.774, 8.528], [3.067, 4.83, 5.072], [3.689, 3.075, 13.75], [8.626, 5.834, 8.767], [7.44, 2.522, 18.216], [2.03, 2.975, 19.902], [2.18, 1.959, 23.927], [2.057, 1.206, 16.449], [3.811, 9.287, 19.841], [0.269, 5.573, 18.274], [7.429, 8.356, 23.5], [2.178, 5.77, 22.405], [0.429, 8.358, 23.503], [0.429, 3.106, 23.502], [7.429, 6.883, 22.112], [9.155, 0.229, 20.309], [0.428, 9.608, 21.918], [8.428, 7.111, 15.792], [0.43, 1.635, 22.112], [5.68, 7.211, 23.926], [0.43, 4.358, 21.92], [7.429, 4.099, 19.821], [9.177, 9.65, 23.873], [5.511, 8.254, 19.618], [2.15, 5.446, 20.339], [9.136, 3.51, 15.678], [9.178, 1.959, 23.926], [2.213, 0.22, 20.276], [3.93, 8.356, 23.503], [7.428, 1.634, 22.112], [8.499, 9.028, 16.635], [5.678, 5.77, 22.404], [9.17, 8.16, 20.064], [9.249, 2.996, 19.943], [5.664, 5.494, 20.154], [5.745, 0.225, 20.24], [2.178, 7.21, 23.928], [3.655, 5.439, 18.093], [5.678, 0.521, 22.402], [9.179, 7.209, 23.928], [9.153, 5.506, 20.328], [2.121, 8.269, 19.364], [3.927, 4.356, 21.921], [0.398, 9.306, 19.817], [7.428, 9.607, 21.916], [9.12, 6.664, 18.638], [3.927, 9.606, 21.919], [5.77, 1.23, 16.725], [2.176, 9.651, 23.876], [2.178, 0.521, 22.403], [0.429, 6.884, 22.113], [9.179, 0.522, 22.401], [5.679, 1.96, 23.927], [5.678, 4.402, 23.878], [7.679, 5.295, 18.21], [3.891, 2.666, 18.362], [7.429, 3.106, 23.503], [3.929, 1.634, 22.113], [7.748, 10.364, 18.217], [3.928, 6.883, 22.116], [7.426, 4.357, 21.919], [2.176, 4.401, 23.879], [0.468, 4.222, 19.785], [9.179, 5.77, 22.403], [7.343, 9.236, 19.822], [8.474, 9.709, 13.904], [8.537, 3.278, 11.19], [9.251, 1.412, 18.64], [3.821, 4.271, 19.756], [9.178, 4.4, 23.876], [5.698, 3.041, 20.064], [5.537, 1.582, 18.707], [5.679, 9.652, 23.876], [2.14, 1.501, 18.484], [7.441, 2.383, 16.107], [3.929, 3.106, 23.504], [4.641, 10.016, 16.303], [0.57, 6.08, 15.536], [7.042, 1.435, 14.371], [0.364, 6.612, 11.689], [10.148, 8.302, 17.624], [7.536, 7.972, 18.063], [3.937, 10.434, 14.629], [9.38, 5.479, 15.114], [1.96, 6.906, 17.263], [2.432, 10.046, 13.11], [0.434, 0.201, 18.448], [5.634, 6.525, 17.829], [3.923, 0.088, 18.283], [0.375, 1.841, 15.731], [0.359, 0.164, 14.238], [9.081, 0.886, 16.418], [1.039, 2.843, 14.115], [6.197, 3.98, 15.861], [10.468, 8.834, 12.337], [5.346, 4.097, 14.133], [4.088, 8.157, 16.896], [7.23, 5.942, 11.473]]}, "structure_after_r2SCAN": {"cell_angstrom": [10.5, 10.5, 29.0], "elements": "O O O O O Si O Si O O O O Si O Si O Si O Si O O O O Si O Si Si Si O Si O O O Si O Si Si O Si Si O O Si O O Si O Si O O O O O O O Si Si O O O O Si O O O O O O Si O O Si O O O O Hf O Hf Hf Hf Hf O O O O O O O Hf O O O O O O Hf O Hf Hf O O O O O O Hf O O O O Hf O Hf O O O Hf O Hf O O O O Hf O O O O O Hf Hf Hf O O Hf Hf O O Hf O Hf Hf Hf Zr O O Pr O O O Zr Pr Pr O Pr O Zr O O O O O Zr O O", "tags": "1110100010101001100111111110100100011111110100100011001110100000010000101121112222212122212111212212111121221121212122222211221222121111121121121111111111111111111111", "positions_angstrom": [[3.577, 2.073, 9.758], [2.602, 7.509, 9.586], [6.904, 4.039, 13.148], [7.817, 4.798, 7.838], [9.236, 5.233, 12.925], [1.522, 1.25, 6.087], [5.402, 3.393, 7.581], [4.64, 0.647, 6.218], [7.22, 0.866, 10.902], [2.52, 8.545, 5.267], [3.942, 4.95, 9.542], [1.077, 5.396, 6.568], [4.185, 0.652, 9.225], [9.558, 6.74, 7.799], [8.636, 4.002, 6.681], [9.233, 1.422, 9.319], [3.703, 6.426, 10.188], [3.071, 0.876, 5.973], [10.462, 2.067, 8.44], [5.094, 7.172, 10.404], [5.795, 9.996, 12.758], [7.394, 6.864, 9.105], [6.511, 9.248, 15.371], [7.971, 4.586, 12.056], [2.025, 0.795, 11.441], [2.985, 6.265, 13.231], [6.323, 10.066, 11.219], [1.106, 8.886, 5.984], [4.377, 5.868, 13.929], [4.436, 5.568, 5.586], [0.708, 10.421, 5.524], [0.907, 2.648, 9.648], [4.964, 9.688, 5.584], [10.241, 6.297, 6.379], [1.336, 2.779, 5.481], [9.648, 10.131, 12.942], [2.037, 3.489, 13.34], [9.526, 0.928, 11.954], [6.776, 10.204, 14.048], [8.625, 1.667, 10.829], [1.839, 5.124, 13.5], [9.513, 5.571, 10.09], [2.011, 4.146, 6.114], [0.028, 2.332, 17.945], [1.316, 8.785, 7.611], [4.153, 4.334, 8.065], [2.073, 3.372, 11.718], [5.995, 3.208, 6.056], [0.04, 7.7, 5.601], [4.352, 5.691, 7.206], [2.993, 6.092, 11.587], [2.257, 7.661, 13.405], [7.597, 3.036, 5.951], [9.241, 5.176, 5.712], [2.862, 10.224, 9.09], [2.119, 2.159, 10.632], [6.71, 7.135, 10.511], [9.753, 3.099, 7.422], [7.092, 8.65, 10.967], [5.626, 4.54, 5.192], [3.855, 8.33, 7.506], [4.02, 8.399, 5.876], [4.667, 7.1, 5.14], [5.421, 1.825, 5.452], [1.115, 1.322, 7.632], [5.043, 10.29, 10.28], [2.792, 3.655, 7.467], [5.012, 0.698, 7.802], [2.661, 8.774, 8.528], [3.067, 4.83, 5.072], [3.521, 3.053, 13.85], [8.626, 5.834, 8.767], [7.125, 2.175, 18.243], [1.714, 2.556, 19.907], [1.832, 1.525, 23.911], [1.68, 1.006, 16.415], [3.494, 8.923, 19.821], [-0.066, 5.191, 18.257], [7.082, 7.922, 23.484], [1.831, 5.336, 22.389], [0.082, 7.923, 23.487], [0.082, 2.672, 23.486], [7.082, 6.449, 22.096], [8.82, -0.191, 20.286], [0.081, 9.174, 21.902], [8.281, 6.855, 15.762], [0.083, 1.201, 22.097], [5.333, 6.777, 23.91], [0.082, 3.924, 21.904], [7.101, 3.692, 19.822], [8.83, 9.216, 23.858], [5.193, 7.858, 19.614], [1.799, 5.029, 20.307], [8.874, 3.292, 15.698], [8.831, 1.525, 23.91], [1.905, -0.176, 20.239], [3.583, 7.922, 23.488], [7.081, 1.2, 22.096], [8.247, 8.698, 16.692], [5.331, 5.336, 22.388], [8.816, 7.748, 20.08], [8.903, 2.585, 19.996], [5.326, 5.082, 20.144], [5.398, -0.181, 20.216], [1.832, 6.776, 23.913], [3.317, 4.983, 18.093], [5.331, 0.087, 22.386], [8.832, 6.775, 23.912], [8.817, 5.094, 20.305], [1.808, 7.895, 19.352], [3.58, 3.922, 21.905], [0.05, 8.913, 19.772], [7.081, 9.173, 21.901], [8.801, 6.263, 18.64], [3.58, 9.172, 21.903], [5.549, 0.883, 16.712], [1.829, 9.217, 23.861], [1.831, 0.087, 22.387], [0.082, 6.45, 22.097], [8.832, 0.087, 22.385], [5.332, 1.526, 23.911], [5.331, 3.968, 23.863], [7.359, 4.911, 18.208], [3.574, 2.258, 18.344], [7.082, 2.672, 23.487], [3.582, 1.2, 22.098], [7.44, 9.993, 18.214], [3.581, 6.449, 22.1], [7.08, 3.923, 21.903], [1.829, 3.967, 23.864], [0.132, 3.802, 19.758], [8.832, 5.336, 22.388], [7.025, 8.838, 19.819], [8.232, 9.655, 13.557], [8.381, 3.262, 11.159], [8.931, 1.056, 18.654], [3.473, 3.826, 19.755], [8.831, 3.965, 23.86], [5.368, 2.628, 20.062], [5.218, 1.193, 18.687], [5.332, 9.218, 23.86], [1.816, 1.125, 18.453], [7.149, 2.15, 16.142], [3.582, 2.672, 23.488], [4.564, 9.538, 16.33], [0.41, 5.826, 15.553], [6.814, 1.281, 14.368], [0.306, 6.604, 11.744], [9.872, 7.965, 17.735], [7.222, 7.599, 18.011], [3.772, 10.036, 14.753], [9.23, 5.234, 15.081], [1.718, 6.503, 17.38], [2.15, 9.989, 13.262], [0.108, -0.144, 18.435], [5.317, 6.095, 17.954], [3.635, -0.321, 18.207], [0.037, 1.716, 15.723], [0.061, 0.124, 14.209], [8.78, 0.676, 16.438], [0.856, 2.81, 14.174], [5.923, 3.788, 15.904], [10.405, 8.859, 12.265], [5.206, 4.047, 14.146], [3.881, 7.705, 16.882], [7.158, 5.894, 11.465]]}, "notes_on_the_results": {"known_limit": "Where our DFT code holds a lanthanide's 4f shell in the core, it uses pslibrary's PAW files with an added f projector. That projector was set by agreement with VASP, so a repeat in VASP isn't wholly independent. "}, "run_times": ["melt and quench of 2 cells with the learned potential PET-MAD, 64 runs (166 atoms): 2,256 to 5,454 s each on 4 vCPUs (AMD EPYC, Intel Xeon).", "r²SCAN relaxation in our DFT code, 128 runs (166 atoms): 138 to 1,035 s each on 16 vCPUs (AMD EPYC, Intel Xeon).", "HSE06 single point in our DFT code, 4 runs (166 atoms): 427 to 1,024 s each on 16 vCPUs (AMD EPYC, Intel Xeon)."]}